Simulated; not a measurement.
{"formula": "RbK2Tb(PO4)2", "space_group": "P-3m1", "property": "refractive index and optical absorption", "method": {"name": "r²SCAN by independent particles, moved to HSE06's gap, without excitons, local fields, phonons or spin–orbit coupling", "program": "our DFT code", "known_error": "We have no test with 4f electrons held in the core, and in our tests on 54 other crystals with direct gaps over 1.2 eV, it missed the refractive index measured below the gap by 3% on average."}, "notes": ["The 4f electrons of Tb are held in the core, so every transition from or to them is missing, and the real crystal can absorb light below these onsets.", "The onsets share the error of HSE06's gap. In our tests on 19 crystals other than halides to which it gave over 6 eV, HSE06 missed the measured gap, mostly an edge of absorption, by 0.65 eV on average, and was usually too narrow.", "The remaining notes are on the crystal's structure and ground state.", "Tb is calculated as trivalent, with its 4f electrons held in the core, so their moment and levels are left out. Its PAW file is pslibrary's, regenerated with an added f projector that was set by agreement with VASP.", "Tb's filled 4f level can really lie above the anions' bands, and narrow the gap greatly.", "The gap in r²SCAN is usually too narrow, unless a real 4f level lies inside it."], "values": {"refractive_index_at_long_wavelengths": 1.61, "electronic_permittivity": 2.6, "refractive_index_at_589_nm": 1.63, "birefringence_at_long_wavelengths": 0.003, "birefringence_at_589_nm": 0.003, "abbe_number": 67, "onset_of_direct_absorption_at_1_per_μm_eV": 7.05, "onset_above_band_gap_eV": 0.36, "onset_of_direct_absorption_at_10_per_μm_eV": 7.61, "direct_absorption_at_589_nm_per_μm": 0, "efficiency_of_an_ideal_solar_cell_0.5_μm_thick_by_direct_absorption_percent": 0.0}, "structure": {"cell": {"a": 5.678, "c": 7.721}, "sites": [["Rb", "1a", 0, 0, 0], ["K", "2d", "1/3", "2/3", 0.271], ["Tb", "1b", 0, 0, 0.5], ["P", "2d", "1/3", "2/3", 0.7429], ["O", "2d", "1/3", "2/3", 0.9378], ["O", "6i", 0.1858, 0.8142, 0.6699]], "relaxed_in": "r²SCAN", "starting_structure": "a calculated one from the Open Quantum Materials Database"}, "ground_state": {"method": "r²SCAN", "program": "our DFT code", "energy_above_hull_meV_per_atom": 7, "magnetic_order_without_4f_moments": "none"}, "notes_on_the_results": {"notes": ["Every transition is moved up by 1.02 eV, which makes the least direct gap 6.80 eV, as in HSE06. The band gap in HSE06 is 6.69 eV, and without phonons nothing is absorbed between the two.", "The transition across r²SCAN's least direct gap, at Γ, is weak: its Kane energy 2|p|²/m is 0.44 eV, as a mean over polarisations (0.67 across c and 0.00 along c). That is summed over the 2 transitions within about 0.03 eV of the lowest. The first transition at that point whose mean Kane energy is 1 eV or more lies 0.27 eV higher.", "Some polarisation reaches 1 per μm at 7.02 eV, and at 7.33 eV all of them do, a spread of 0.30 eV. By axis, it is first reached at 7.02 eV across c and 7.33 eV along c.", "Up to 14 eV, the mean ε₂, smoothed by 0.1 eV, has peaks of 2.1 at 8.2 eV, 3.1 at 10.0 eV and 3.1 at 11.3 eV."]}, "run_times": {"this_property": ["Our DFT code, HSE06 single point with band energies (14 atoms, 36 k-points, bands at 3 k-points): 69 s on 16 vCPUs (Intel Xeon).", "Our DFT code, r²SCAN single point with independent-particle optics (14 atoms, 100 k-points, 102 bands, k·p interpolation between the k-points): 33 s on 4 vCPUs (Intel Xeon).", "Our DFT code, r²SCAN single point with independent-particle optics (14 atoms, 100 k-points, 1 k-point for the optics, 36 empty bands): 13 s on 4 vCPUs (Intel Xeon).", "Together these used 21 vCPU-minutes."]}}